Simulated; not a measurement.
{"formula": "YScN2", "space_group": "R-3m", "property": "Seebeck coefficient against doping and temperature", "of": {"carriers": "electrons"}, "method": {"name": "Boltzmann equation at a constant relaxation time, on HSE06's bands with spin–orbit coupling, as our own script fitted them to its levels and r²SCAN's", "program": "The DFT code and BoltzTraP2 26.3.1", "known_error": "In our tests on 16 doped crystals with gaps under 1 eV in r²SCAN, it missed 66 measured coefficients by 20 μV/K in the median, and nine in ten by under 70."}, "notes": ["BoltzTraP2 interpolated the bands from 354 k-points that symmetry leaves distinct, and misses further points near the edges by about 1 meV.", "Each mass is that of one parabolic band with as many electrons and the same conductivity or Seebeck coefficient. Those are of the electrons alone, and count the undoped crystal's own among them.", "The values without an axis are for grains of all orientations side by side.", "While one sign of carrier conducts, the coefficient depends on how the relaxation time changes with energy, and not on its length. The second set of values has scattering in proportion to the density of states, which in doped crystals missed measurements by more, nearly always falling short, and sometimes had the wrong sign.", "The highest power factor is sought among the dopings of 10¹⁷ to 10²¹ per cm³ that give the coefficient the carriers' own sign, and leave the Fermi level within 0.5 eV of the gap.", "Doping only moves the Fermi level in the static crystal's bands, which is crude at 10²¹ per cm³. Phonon drag and polarons are left out, and whether the crystal can be so doped or so heated isn't calculated."], "caution": "Some of these results are doubtful; see the notes after them.", "values": {"net_doping_per_cm3": [1e+18, 1e+19, 1e+20, 1e+21], "seebeck_coefficient_microvolt_per_K": {"300 K": [-447, -254, -92, -23], "600 K": [-538, -341, -159, -45], "900 K": [-557, -394, -205, -67]}, "seebeck_coefficient_with_scattering_by_density_of_states_microvolt_per_K": {"300 K": [-397, -208, -62, -11], "600 K": [-488, -292, -116, -22], "900 K": [-519, -343, -158, -34]}, "seebeck_coefficient_by_axis_microvolt_per_K": {"a": {"300 K": [-448, -254, -93, -23], "600 K": [-538, -342, -159, -45], "900 K": [-556, -394, -206, -67]}, "c": {"300 K": [-447, -254, -92, -23], "600 K": [-538, -341, -158, -45], "900 K": [-558, -394, -205, -66]}}, "conductivity_over_relaxation_time_1e18_per_ohm_m_s": {"300 K": [0.11, 1.1, 11, 87], "600 K": [0.11, 1.1, 10, 86], "900 K": [0.11, 1.0, 10, 85]}, "conductivity_over_relaxation_time_by_axis_1e18_per_ohm_m_s": {"a": {"300 K": [0.11, 1.1, 11, 86], "600 K": [0.11, 1.1, 10, 85], "900 K": [0.11, 1.0, 9.9, 84]}, "c": {"300 K": [0.12, 1.1, 11, 89], "600 K": [0.11, 1.1, 11, 88], "900 K": [0.11, 1.0, 10, 86]}}, "undoped_seebeck_coefficient_microvolt_per_K": {"600 K": -312, "900 K": -212}, "undoped_seebeck_coefficient_with_scattering_by_density_of_states_microvolt_per_K": {"600 K": -434, "900 K": -346}, "undoped_seebeck_coefficient_by_axis_microvolt_per_K": {"a": {"600 K": -304, "900 K": -204}, "c": {"600 K": -327, "900 K": -228}}, "undoped_conductivity_over_relaxation_time_1e18_per_ohm_m_s": {"600 K": 0.00079, "900 K": 0.033}, "undoped_conductivity_over_relaxation_time_by_axis_1e18_per_ohm_m_s": {"a": {"600 K": 0.00079, "900 K": 0.033}, "c": {"600 K": 0.0008, "900 K": 0.033}}, "undoped_carriers_of_each_sign_per_cm3": {"600 K": 4900000000000000.0, "900 K": 2.1e+17}, "fermi_level_above_the_conduction_band_bottom_eV": {"300 K": [-0.07, 0.0, 0.1, 0.46], "600 K": [-0.2, -0.07, 0.08, 0.45], "900 K": [-0.34, -0.16, 0.05, 0.44]}, "conductivity_mass_in_electron_masses": {"300 K": [0.25, 0.25, 0.26, 0.32], "600 K": [0.26, 0.26, 0.27, 0.33], "900 K": [0.28, 0.28, 0.28, 0.33]}, "seebeck_mass_in_electron_masses": {"300 K": [0.7, 0.7, 0.71, 0.76], "600 K": [0.71, 0.71, 0.71, 0.76], "900 K": [0.72, 0.72, 0.72, 0.76]}, "highest_power_factor_over_relaxation_time_1e10_W_per_m_K2_s": {"300 K": 9.7, "600 K": 26, "900 K": 47}, "doping_at_that_power_factor_per_cm3": {"300 K": 5e+19, "600 K": 1e+20, "900 K": 3e+20}, "seebeck_coefficient_at_that_power_factor_microvolt_per_K": {"300 K": -133, "600 K": -135, "900 K": -137}, "gap_of_these_bands_eV": 0.94}, "structure": {"cell": {"a": 3.326, "c": 16.288}, "sites": [["Y", "3a", 0, 0, 0], ["Sc", "3b", 0, 0, 0.5], ["N", "6c", 0, 0, 0.2452]], "relaxed_in": "r²SCAN", "starting_structure": "a calculated one from the Materials Project"}, "ground_state": {"method": "r²SCAN", "program": "dft", "energy_above_hull_meV_per_atom": 59, "magnetic_order": "none"}, "notes_on_the_results": {"notes": ["The bands are r²SCAN's, corrected by a fit to HSE06's own levels at 76 k-points. Near the edges the fit misses a point that is left out of it by about 1 meV, on average.", "The bands have a gap of 0.94 eV, against a gap of 0.40 eV in r²SCAN with spin–orbit coupling.", "Within 0.3 eV of their bottom, the conduction bands have minima at the zone-boundary point k = (0, 0.5, 1) (3 valleys). Here k is in the reciprocal axes of the conventional cell. Valleys with a barrier of under 15 meV between them count as one.", "The undoped crystal's own electrons and holes change the coefficient by 10 μV/K or more up to 10¹⁸ per cm³ at 900 K, and the second set's often at heavier doping and lower temperature too. Those values hang on the gap, and on giving electrons and holes the same relaxation time.", "The undoped values hang on the gap, and the coefficient above all on the assumption that electrons and holes have the same relaxation time. At 600 K they hold only for a perfect crystal, since a real one's defects can outnumber so few carriers. At 300 K the gap is too wide for the sums to give them.", "The remaining notes are on the crystal's structure and ground state.", "In r²SCAN, a gap as narrow as this crystal's is often half the real one, or less."]}, "run_times": {"this_property": ["r²SCAN+SOC single point with band energies, 4 runs (4 atoms, 432 k-points): from 7 s (bands at 22 k-points) to 17 s (bands at 98 k-points) on 4 vCPUs (AMD EPYC), summing to 44 s.", "r²SCAN+SOC single point with band energies, 2 runs (4 atoms, 432 k-points): 6 s (bands at 131 k-points) and 7 s (bands at 129 k-points) on 16 vCPUs (AMD EPYC).", "Gaussian-process model of a hybrid's correction to the bands, 3 runs: 1 s each on 4 vCPUs (AMD EPYC), summing to 3 s.", "HSE06+SOC single point with band energies, 2 runs (4 atoms, 196 k-points, light settings): 31 s (bands at 20 k-points) and 36 s (bands at 28 k-points) on 16 vCPUs (AMD EPYC).", "BoltzTraP2, band interpolation and Boltzmann transport (4 atoms, 4 bands, 354 irreducible k-points): 43 s on 4 vCPUs (AMD EPYC).", "BoltzTraP2, band interpolation and search for valleys (4 atoms, 4 bands, 354 irreducible k-points): 42 s on 4 vCPUs (AMD EPYC).", "Together these used 30 vCPU-minutes."]}}